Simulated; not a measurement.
{"formula": "BiTeCl", "space_group": "P6_3mc", "property": "the band gap in LAK, TASK, mTASK or HLE17, semilocal stand-ins for a hybrid", "method": {"name": "a meta-GGA made for gaps, starting from the crystal as relaxed in r²SCAN+rVV10", "program": "VASP 6.6.1", "settings": {"functional": "LAK"}, "run_in": "LAK", "in_general": "Each meta-GGA is self-consistent on the ground state's structure and magnetic order, without spin–orbit coupling. Against measured gaps, our mean signed errors for s–p semiconductors and for insulators over 4.5 eV were: TASK +0.1 and −0.5 eV, mTASK +0.4 and +0.5, LAK −0.2 and −2.4, HLE17 −0.3 and −1.7, and r²SCAN −0.6 and −2.5. All were low for oxides with empty d shells, and TASK averaged −0.7 in oxides and fluorides. VASP gives the levels, and our own scripts find the band edges. Any check in GPAW calls Libxc through a wrapper of our own for LAK and HLE17, and makes some of its PAW files afresh."}, "values": {"band_gap_in_LAK_in_eV": 1.67, "excess_of_the_least_direct_gap_over_the_band_gap_in_LAK_in_eV": 0.02}, "structure": {"cell": {"a": 4.257, "c": 12.628}, "sites": [["Bi", "2b", "1/3", "2/3", 0], ["Te", "2b", "1/3", "2/3", 0.3619], ["Cl", "2a", 0, 0, 0.1324]], "relaxed_in": "r²SCAN+rVV10", "starting_structure": "a calculated one from the Materials Project"}, "notes_on_the_results": {"notes": ["Band gap in LAK, by VASP, on the structure that r²SCAN+rVV10 gave: 1.67 eV, indirect, from a point near k = (0.04, 0.02, 0) to Γ. At their nearest, the two edges' k-points lie 0.09 Å⁻¹ apart. The least direct gap is 1.69 eV, at Γ. Here k is in the reciprocal axes of the conventional cell.", "Band gap in r²SCAN+rVV10 itself, by our DFT code in the ground state: 1.51 eV, indirect, from a point near k = (0.03, 0.02, 0) to Γ."]}, "run_times": {"this_calculation": ["VASP, LAK ground state and band-edge search (6 atoms, 54 k-points): 96 s on 16 vCPUs (AMD EPYC)."]}}